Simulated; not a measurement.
{"what": "The least recoil energy that knocks Ge off a surface, as in sputtering and in the ion step of plasma atomic layer etching", "surface": "bare Ge(100), with buckled dimers (p(2×2)), then modified (added O: 2 in the cell, or 1.6 per nm²)", "kick": "It's given to the Ge atom, along the outward normal.", "series": "Other records change the material, its ending, the modifier, its coverage, the kicked atoms or the angle.", "method": "Born–Oppenheimer molecular dynamics in plane-wave PAW DFT, with r²SCAN in VASP, a cutoff of 400 eV and no dipole correction. It has a shifted 2×2 mesh, Gaussian smearing of 0.08 eV, whose free energy it follows, and the PAW files Ge, H and O.", "search": "The kicked atoms are given one common velocity, and the rest start still, at 0 K. Velocity Verlet moves them on VASP's forces, with no thermostat and a time step that keeps each move under about 0.1 Å. As bonds stretch, the electrons are solved again from spin-polarised starts, and a lower state is taken. A trial near the threshold then goes back to about where that state became the lower. The energy that it still gains is added to the outward motion of the kicked atoms and their ligands. A trial ends once the leading atom has turned back, or has come clear, with whatever it carries, by 2.5 Å more than the covalent radii's sum and at least 4 Å, or by 0.8 Å less once it's over the whole slab and pulled by under 0.2 eV/Å. One that does neither in 1.6 ps or 700 steps, or that nears the slab's next image, counts as not leaving. One that is clear counts as leaving if it has energy to spare. That is its kinetic energy along the normal, less the binding that remains and the numerical drift of the total energy, of which a hot molecule, or one with atoms that weren't kicked, is charged only its rise's share. The binding comes from the slab and the fragment calculated apart, each neutral and as it stands. Kicks are tried until one that takes it off and one that doesn't lie within 6%. That assumes that a stronger kick never does less, which can fail where the atom runs into others or can take them with it. Where that seemed likely, a weaker kick was tried too.", "limits": "This is one site and one direction, and counts only the first flight. What leaves is taken to be neutral, and the electrons stay in their lowest state that was found. Their total spin is free to change, which a real flight may be too quick for, and would then cost more. There are no vibrations, which would spread the threshold, and no spin–orbit coupling, which would lower it for a heavy open-shell atom. It isn't the ion energy at which sputtering begins, since an ion passes on only part of its energy, and that has to be turned outwards.", "check_against_measurements": "Three thresholds in r²SCAN were checked against electron-beam damage. A threshold's largest part is the energy to free an atom, which was checked by 24 elements' cohesive energies, without zero-point or spin–orbit terms. In r²SCAN those are a mean of 0.36 eV (6%) off, and the differences between elements 0.51 eV (25%), of which 94% have the right sign. The three thresholds meet the marks that were set beforehand, but those differences miss theirs, of 20%, so a comparison between elemental solids is rough. Ge's own cohesive energy is 3.89 eV, 0.8% over its sublimation enthalpy at 298 K (CODATA, 1989). Its bonds to other elements weren't checked.", "slab": "Ge₅₆H₁₆O₂, over 128 Å². The slab was cut from the bulk crystal, with 7 atomic layers and an H-capped back. The lowest 2 layers and their H are held. Of the surface before its modification: The p(2×2) buckling stands in for the real face's closely related c(4×2). The modified layer is the lowest, in r²SCAN+rVV10 in our DFT code, of those that learned potentials proposed after 4,531 trial structures. A plasma leaves a layer that is less ordered, and often thicker. Its lattice is r²SCAN+rVV10's, from our DFT code. Its free atoms were relaxed in r²SCAN in VASP, to a largest force of 0.03 eV/Å.", "threshold_in_r²SCAN": {"eV": 5.84, "between_eV": [5.66, 5.984], "found": "where the spare energy vanishes, by interpolation", "the_Ge_leaves_just_above_it_as": "GeO"}, "the_kicked_atoms": {"about": "In r²SCAN, before the kick. Bonds are judged by distance, up to 1.25 times the covalent radii's sum, but none is counted between a compound's cations, and only one for an H on a non-metal. Bader's charges scatter by about 0.1 e between like atoms, and divide a bond between the host's own atoms unreliably.", "kicked_mass_Da": 72.6, "depth_of_the_Ge_under_the_highest_atom_Å": 0.82, "bonds_to_the_rest_Å": {"Ge–Ge": [2.46, 2.58, 2.8], "Ge–O": [1.82, 1.98]}, "Bader_charges_e": {"the_kicked_Ge": 0.91, "mean_of_the_atoms_that_hold_it": {"Ge": 0.33, "O": -1.19}}, "the_slab's_gap_on_these_k_points_eV": 0.72}, "frozen_removal_energy": {"about": "The energy to take the kicked atoms far away with every atom frozen, theirs and the slab's, as single points on the r²SCAN structure. The slab and the free atoms are each neutral, and each the lowest that a few starting spins led to. The other methods start from r²SCAN's electronic states, and only rVV10 has long-range dispersion. Nothing relaxes, so it's more than a desorption energy.", "eV": {"r²SCAN": 7.84, "r²SCAN+rVV10": 8.02, "PBEsol": 7.86, "RPBE": 6.43, "HSE06": 7.98}, "the_methods": "agree that it costs energy", "spread_eV": 1.58, "spread_%_of_r²SCAN's": 20.2, "moments_in_r²SCAN_μB": {"free Ge": 2, "the slab that is left": 0.0}}, "trials_in_r²SCAN": [{"kick_eV": 5.353, "outcome": "the Ge turned back", "after_fs": 287, "steps_calculated": 105, "highest_rise_Å": 3.62, "gained_by_changes_of_spin_state_eV": 0.09, "drift_of_the_total_energy_%_of_the_kick": 2.0}, {"kick_eV": 5.66, "outcome": "GeO comes clear, but would fall back", "after_fs": 307, "steps_calculated": 112, "highest_rise_Å": 4.23, "kinetic_energy_along_the_normal_eV": 0.03, "binding_that_remains_eV": 0.16, "spare_eV": -0.19, "gained_by_changes_of_spin_state_eV": 0.11, "drift_of_the_total_energy_%_of_the_kick": 2.5}, {"kick_eV": 5.984, "outcome": "GeO leaves", "after_fs": 261, "steps_calculated": 103, "highest_rise_Å": 4.54, "kinetic_energy_along_the_normal_eV": 0.31, "binding_that_remains_eV": 0.08, "spare_eV": 0.16, "gained_by_changes_of_spin_state_eV": 0.12, "drift_of_the_total_energy_%_of_the_kick": 2.4}, {"kick_eV": 6.452, "outcome": "GeO leaves", "after_fs": 225, "steps_calculated": 92, "highest_rise_Å": 4.65, "kinetic_energy_along_the_normal_eV": 0.71, "binding_that_remains_eV": 0.08, "spare_eV": 0.56, "gained_by_changes_of_spin_state_eV": 0.15, "drift_of_the_total_energy_%_of_the_kick": 2.2}, {"kick_eV": 7.777, "outcome": "GeO leaves", "after_fs": 149, "steps_calculated": 70, "highest_rise_Å": 4.2, "kinetic_energy_along_the_normal_eV": 1.81, "binding_that_remains_eV": 0.15, "spare_eV": 1.59, "gained_by_changes_of_spin_state_eV": 0.15, "drift_of_the_total_energy_%_of_the_kick": 1.3}, {"kick_eV": 11.28, "outcome": "GeO leaves", "after_fs": 117, "steps_calculated": 70, "highest_rise_Å": 4.44, "kinetic_energy_along_the_normal_eV": 3.91, "binding_that_remains_eV": 0.09, "spare_eV": 3.73, "gained_by_changes_of_spin_state_eV": 0.1, "drift_of_the_total_energy_%_of_the_kick": 1.2}], "the_slowest_flight_that_left": {"about": "In r²SCAN, after the kick of 5.984 eV. The rise, the kinetic energy and the pull are along the normal, for the centre of mass of the kicked atoms with any ligands that hung on them, less any that have broken away. Their moment is that within the PAW spheres, which hold only part of it.", "columns": ["fs", "rise_Å", "kinetic_energy_eV", "the_cell's_potential_energy_eV", "pull_back_eV_per_Å", "moment_μB"], "rows": [[14.63, 0.56, 4.9, 0.95, 2.82, 0.0], [27.8, 1.0, 3.67, 1.99, 2.44, 0.0], [45.05, 1.53, 3.26, 2.15, 1.23, 0.21], [62.99, 2.03, 2.6, 2.4, 1.57, 0.05], [83.99, 2.54, 1.71, 3.34, 2.01, 0.06], [110.99, 3.02, 0.9, 4.2, 0.96, 0.02], [146.99, 3.51, 0.49, 4.81, 0.76, 0.0], [197.99, 4.01, 0.31, 5.03, -0.06, 0.0], [257.98, 4.51, 0.22, 5.01, -0.28, 0.0]], "hardest_pull_eV_per_Å": 2.86, "at_a_rise_of_Å": 0.65, "as_GeO_comes_clear": {"angle_from_the_normal_deg": 45, "kinetic_energy_of_its_sideways_motion_eV": 0.31, "kinetic_energy_of_its_rotation_and_vibration_eV": 0.05, "kinetic_energy_of_the_slab_eV": 0.46, "largest_move_of_an_atom_of_the_slab_Å": 0.55}}, "least_energy_of_a_particle_that_could_give_the_kick": {"about": "By the kinematics of one elastic head-on collision, from the r²SCAN threshold. They hold only for one direct hit from behind the atom, as by an electron that has crossed a thin foil, and aren't thresholds for a plasma's ions.", "an_ion_eV": {"He": 29.5, "Ne": 8.58, "Ar": 6.38, "Kr": 5.87, "Xe": 6.36}, "an_electron_keV": 166.0}, "tests_of_the_method": {"The frozen removal energy in r²SCAN on a Γ-centred 3×3 mesh": {"eV": 7.85, "difference_eV": 0.01, "difference_%": 0.1}}, "structure": {"about": "In Å, with atoms counted from 0.", "cell": [[11.313, 0.0, 0.0], [0.0, 11.313, 0.0], [0.0, 0.0, 23.8]], "symbols": ["Ge", "Ge", "Ge", "Ge", "Ge", "Ge", "Ge", "Ge", "Ge", "Ge", "Ge", "Ge", "Ge", "Ge", "Ge", "Ge", "H", "H", "H", "H", "H", "H", "H", "H", "H", "H", "H", "H", "H", "H", "H", "H", "Ge", "Ge", "Ge", "Ge", "Ge", "Ge", "Ge", "Ge", "Ge", "Ge", "Ge", "Ge", "Ge", "Ge", "Ge", "Ge", "Ge", "Ge", "Ge", "Ge", "Ge", "Ge", "Ge", "Ge", "Ge", "Ge", "Ge", "Ge", "Ge", "Ge", "Ge", "Ge", "Ge", "Ge", "Ge", "Ge", "Ge", "Ge", "Ge", "Ge", "O", "O"], "positions": [[8.485, 5.657, 2.938], [0.0, 8.485, 2.938], [8.485, 0.0, 2.938], [0.0, 2.828, 2.938], [2.828, 5.657, 2.938], [5.657, 8.485, 2.938], [2.828, 0.0, 2.938], [5.657, 2.828, 2.938], [9.899, 4.243, 4.352], [1.414, 7.071, 4.352], [9.899, 9.899, 4.352], [1.414, 1.414, 4.352], [4.243, 4.243, 4.352], [7.071, 7.071, 4.352], [4.243, 9.899, 4.352], [7.071, 1.414, 4.352], [7.63, 4.815, 2.007], [9.34, 6.498, 2.007], [0.842, 9.34, 2.007], [10.472, 7.63, 2.007], [7.648, 10.459, 2.0], [9.322, 0.855, 2.0], [10.459, 1.992, 2.0], [0.855, 3.665, 2.0], [1.992, 4.802, 2.0], [3.665, 6.511, 2.0], [4.802, 7.648, 2.0], [6.511, 9.322, 2.0], [1.974, 10.472, 2.007], [3.683, 0.842, 2.007], [4.815, 1.974, 2.007], [6.498, 3.683, 2.007], [-0.006, 5.674, 5.787], [2.911, 8.411, 5.734], [11.298, -0.001, 5.777], [2.777, 2.878, 5.767], [5.651, 5.66, 5.762], [8.44, 8.542, 5.782], [5.654, 11.317, 5.756], [8.534, 2.762, 5.774], [1.362, 4.253, 7.277], [4.254, 7.021, 7.283], [1.535, 9.898, 7.02], [4.231, 1.455, 7.091], [7.097, 4.219, 7.077], [9.878, 7.14, 7.162], [6.993, 9.91, 7.27], [9.895, 1.355, 7.322], [2.813, 5.621, 8.751], [5.609, 8.483, 8.748], [2.846, 0.036, 8.474], [5.636, 2.876, 8.486], [8.472, 5.645, 8.479], [11.593, 8.381, 8.435], [8.316, 0.042, 8.767], [-0.028, 2.82, 8.753], [4.134, 4.042, 10.102], [7.118, 6.999, 10.041], [4.05, 9.873, 10.104], [7.013, 1.628, 10.102], [9.714, 4.212, 10.094], [1.515, 7.168, 10.192], [9.36, 9.895, 10.505], [1.55, 1.411, 10.034], [6.268, 4.883, 10.877], [8.768, 7.812, 11.734], [4.887, 0.72, 10.881], [8.024, 3.264, 11.742], [10.586, 6.382, 10.802], [2.426, 8.896, 11.812], [0.701, 10.625, 10.996], [3.173, 2.366, 11.705], [10.994, 9.769, 9.538], [-0.963, 10.839, 11.712]], "held_atoms": [0, 1, 2, 3, 4, 5, 6, 7, 8, 9, 10, 11, 12, 13, 14, 15, 16, 17, 18, 19, 20, 21, 22, 23, 24, 25, 26, 27, 28, 29, 30, 31], "kicked_atoms": [70], "direction_of_the_kick": [0, 0, 1], "moves_of_over_0.2_Å_by_the_end_of_the_trial_at_5.984_eV": {"Ge 46": [0.19, 0.12, 0.12], "Ge 50": [-0.12, -0.09, 0.2], "Ge 53": [-0.02, 0.04, 0.24], "Ge 54": [0.15, 0.02, 0.23], "Ge 57": [0.24, 0.19, 0.18], "Ge 62": [0.34, 0.19, 0.27], "Ge 65": [0.24, 0.04, 0.29], "Ge 68": [0.12, -0.09, 0.18], "Ge 69": [0.39, -0.38, 0.07], "Ge 70": [-1.91, 0.6, 4.54], "O 72": [0.25, -0.08, 0.41], "O 73": [0.25, 0.54, 2.27]}}, "run_times": ["r²SCAN relaxation in VASP (74 atoms): 436 s on 32 vCPUs (AMD EPYC).", "single point in VASP (r²SCAN), 9 runs (72 to 74 atoms): 67 to 1,000 s each on 32 vCPUs (AMD EPYC, Intel Xeon).", "single points of a free atom or molecule in VASP, in several spin states (r²SCAN), 6 runs (1 to 2 atoms): 32 to 101 s each on 16 vCPUs (AMD EPYC, Intel Xeon).", "a leg of a r²SCAN trajectory in VASP, 15 runs (74 atoms): 327 to 5,680 s each on 32 vCPUs (AMD EPYC, Intel Xeon).", "single points in VASP (r²SCAN, r²SCAN+rVV10, PBEsol, RPBE), 2 runs (73 to 74 atoms): 288 to 488 s each on 32 vCPUs (AMD EPYC, Intel Xeon).", "single points of a free atom or molecule in VASP, in several spin states (r²SCAN, r²SCAN+rVV10, PBEsol, RPBE) (1 atoms): 58 s on 16 vCPUs (Intel Xeon).", "r²SCAN single point in VASP, with Bader's charges by critic2 (74 atoms): 114 s on 32 vCPUs (AMD EPYC).", "single points in VASP (r²SCAN, HSE06), 2 runs (73 to 74 atoms): 798 to 5,083 s each on 32 vCPUs (Intel Xeon).", "single points of a free atom or molecule in VASP, in several spin states (r²SCAN, HSE06) (1 atoms): 72 s on 16 vCPUs (AMD EPYC)."]}